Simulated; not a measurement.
{"formula": "MgHfNb2N4", "space_group": "P2/m", "property": "electric field gradients and quadrupole couplings", "method": {"name": "r²SCAN", "program": "dft", "known_error": "In our tests on 74 crystals, 83 quadrupole couplings of various elements lay typically 10% from the measured ones, and within 25% four times in five, though small ones can be far off."}, "notes": ["The gradients are for atoms at rest. Vzz is the tensor's principal value of largest size. A coupling is the size of eQVzz/h, for the isotope's tabulated quadrupole moment Q (Stone, IAEA, INDC(NDS)-0833, 2021). A site's number counts its element's sites in the structure's order.", "Spin–orbit coupling is left out, which can move the gradients at and beside Hf. In our tests it moved some heavy elements' by next to nothing, and Bi's in Bi₂Se₃ by over half."], "caution": "Some of these results are doubtful; see the notes after them.", "values": {"sites": {"Mg": {"Vzz_1e21_V_per_m2": -0.25, "asymmetry": 0.69, "isotope": "25Mg", "quadrupole_coupling_size_MHz": 1.19, "highest_NQR_line_MHz": 0.331}, "Hf": {"Vzz_1e21_V_per_m2": -3.52, "asymmetry": 0.66, "isotope": "177Hf", "quadrupole_coupling_size_MHz": 287, "highest_NQR_line_MHz": 58.7}, "Nb1": {"Vzz_1e21_V_per_m2": -4.49, "asymmetry": 0.15, "Vzz_axis": "along c", "isotope": "93Nb", "quadrupole_coupling_size_MHz": 34.7, "highest_NQR_line_MHz": 5.78}, "Nb2": {"Vzz_1e21_V_per_m2": -2.66, "asymmetry": 0.06, "Vzz_axis": "at 51° to its shortest bond (to N)", "isotope": "93Nb", "quadrupole_coupling_size_MHz": 20.6, "highest_NQR_line_MHz": 3.43}, "N1": {"Vzz_1e21_V_per_m2": 0.49, "asymmetry": 0.25, "isotope": "14N", "quadrupole_coupling_size_MHz": 0.241, "highest_NQR_line_MHz": 0.196}, "N2": {"Vzz_1e21_V_per_m2": -0.89, "asymmetry": 0.24, "isotope": "14N", "quadrupole_coupling_size_MHz": 0.439, "highest_NQR_line_MHz": 0.356}}}, "structure": {"cell": {"a": 5.323, "b": 3.104, "c": 5.5, "beta": 108.8}, "sites": [["Mg", "1a", 0, 0, 0], ["Hf", "1e", 0.5, 0.5, 0], ["Nb", "1f", 0, 0.5, 0.5], ["Nb", "1g", 0.5, 0, 0.5], ["N", "2m", 0.2468, 0, 0.7569], ["N", "2n", 0.2476, 0.5, 0.2473]], "relaxed_in": "r²SCAN", "starting_structure": "a calculated one from the Alexandria database"}, "ground_state": {"method": "r²SCAN", "program": "dft", "energy_above_hull_meV_per_atom": 100, "magnetic_order": "none"}, "notes_on_the_results": {"notes": ["By Löwdin's projections, Nb1's d orbitals hold 3.86 electrons, and dxy + dx²−y² − (dxz + dyz)/2 − dz² is −0.07, with z along the axis of Vzz; Nb2's d orbitals hold 3.87 electrons, and dxy + dx²−y² − (dxz + dyz)/2 − dz² is −0.05, with z along the axis of Vzz. These counts move charge from anions to cations, so they compare only between sites with like neighbours, and to about 0.03 electron. A positive imbalance makes Vzz more positive, but uneven p orbitals, which aren't counted, often outweigh it.", "At Mg, Hf, N1 and N2, a coarser mesh of k-points may change the gradient by up to a quarter, or by 0.04 × 10²¹ V/m² where it is small."]}, "run_times": {"this_property": ["r²SCAN single point with electric field gradients, 2 runs (8 atoms): 18 s (2,112 k-points) and 51 s (4,394 k-points) on 16 vCPUs (Intel Xeon).", "r²SCAN single point (8 atoms, 1,008 k-points): 7 s on 16 vCPUs (AMD EPYC).", "Together these used 20 vCPU-minutes."]}}